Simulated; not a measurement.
{"formula": "Tm2O3", "space_group": "Ia-3", "property": "orbital make-up of the electronic states", "method": {"name": "r²SCAN, with Löwdin's projections of the states", "program": "our DFT code", "known_error": "In our tests on 61 crystals, our DFT code and VASP agreed within 0.05 eV on a centre and 1 point on a share nine times in ten, but another choice of orbitals often changes a share by 10 to 60% of itself, and typically moves a centre by 0.1 eV, or by 0.3 for an early metal's d and 0.7 for a metal's p."}, "notes": ["Our DFT code projects the states on free atoms' orbitals, made orthogonal by Löwdin's method, and our own script averages over energy, so counts and shares are approximate.", "A shell's centre is the mean energy of the middle 80% of its filled states, over all its element's atoms, and its marks are the means around their 10% and 90% points. Its count includes its share of the bonds, so a formally empty shell has one too.", "What a shell has below the lowest energy that is counted, as in the 2s bands of N, O and F, is left out, so its count can be short.", "Energies are from the valence-band top, and states are counted down to −12 eV. A shell may have gaps between its marks, so its centre is a mean and needn't be a level. Weight in a distant band can pull a mark far out, and the centre too.", "The shares of the highest filled and the lowest empty state are means over any states that are degenerate with them. Those within 0.3 eV can differ, since a flatter band nearby can outweigh that state.", "The d shell of Tm is wide enough to take in part of the neighbours' states, so its weight in the filled states can be too high.", "The remaining notes are on the crystal's structure and ground state.", "Tm is calculated as trivalent, with its 4f electrons held in the core, so their moment and levels are left out. Its PAW file is pslibrary's, regenerated with an added f projector that was set by agreement with VASP.", "Tm's empty 4f level may really lie below the conduction band, and narrow the gap.", "The gap in r²SCAN is usually too narrow, unless a real 4f level lies inside it."], "caution": "Some of these results are doubtful; see the notes after them.", "values": {"filled_shells": {"Tm 5d": {"electrons_per_atom": 1.2, "centre_eV": -2.08, "lower_mark_eV": -3.0, "upper_mark_eV": -0.9}, "O 2p": {"electrons_per_atom": 4.9, "centre_eV": -1.48, "lower_mark_eV": -2.8, "upper_mark_eV": -0.3}}, "shares_within_0.3_eV_of_the_valence_band_top_percent": {"O 2p": 95, "Tm 5d": 3, "the rest": 3}, "shares_within_0.3_eV_of_the_conduction_band_bottom_percent": {"Tm 5d": 21, "O 2p": 8, "the rest": 71}, "shares_of_the_highest_filled_state_percent": {"O 2p": 96, "Tm 5d": 1, "the rest": 2}, "shares_of_the_lowest_empty_state_percent": {"Tm 5d": 18, "O 2p": 5, "the rest": 77}}, "structure": {"cell": {"a": 10.385}, "sites": [["Tm", "8a", 0, 0, 0], ["Tm", "24d", 0.2833, 0, 0.25], ["O", "48e", 0.0979, 0.1412, 0.6299]], "relaxed_in": "r²SCAN", "starting_structure": "a measured one from the Crystallography Open Database"}, "ground_state": {"method": "r²SCAN", "program": "our DFT code", "energy_above_hull_meV_per_atom": 0, "magnetic_order_without_4f_moments": "none"}, "notes_on_the_results": {"notes": ["The rest of the states lies in shells that aren't named, such as most elements' outer s, or in no orbital, as between the atoms. At the conduction-band bottom it is so large that the named shells are a poor description. Most metals' empty p shells aren't projected on, so their neighbours' counts and shares take in part of that weight.", "The remaining notes are on the crystal's structure and ground state.", "Learned potentials relaxed some other structures of this formula and put them higher, and DFT didn't calculate them, so one may still be lower."]}, "run_times": {"this_property": ["Our DFT code, r²SCAN single point with density of states (40 atoms, 4×4×4 k-mesh, 8×8×8 k-mesh for the density of states): 71 s on 16 vCPUs (AMD EPYC)."]}}